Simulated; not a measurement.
{"property": "adsorption energy", "adsorbate": "Hf(NEtMe)4", "adsorbate_name": "tetrakis(ethylmethylamido)hafnium", "adsorbate_formula": "C12H32HfN4", "surface": "TiN(111), with a full layer of O in the places of the next N, and H on one O in three", "series": ["Adsorption of compounds of Hf on TiN(111), with a full layer of O in the places of the next N, and H on one O in three, changing the ligands", "Adsorption of Hf(NEtMe)4 on the metals, nitrides and oxides that meet in selective deposition, changing the surface", "Adsorption of Hf(NEtMe)4 on TiN(111), changing how the surface is ended"], "definition": "The energy of the slab with one adsorbate, less those of the relaxed clean slab and the free adsorbate, so that a negative one means binding. It has no zero-point, thermal or spin–orbit term.", "method": "Plane-wave PAW DFT, with a dipole correction and Gaussian smearing of 0.2 eV, extrapolated to none. r²SCAN+rVV10 relaxed the slabs at a cutoff of 570 eV with a shifted 2×2 mesh, and their energies are single points with a shifted 3×3 mesh. rev-vdW-DF2 and vdW-DF2 each relaxed the lowest structure and its references again, with no search of its own (so a looser form may be lower in it) and with the slab scaled to its own lattice, at 510 eV (570 for vdW-DF2). The free adsorbate is in a box, at Γ with 0.01 eV of smearing, relaxed from a conformer that the learned potential OrbMol chose. The DFT code's cutoffs are the middle of a smooth edge, and its single points have its search for lower electronic states. The slab's runs have no spin.", "slab": "The slab was cut from the bulk crystal, with 7 atomic layers, of which 4 are Ti. The lowest 3 are held at the bulk's places. A held layer of O covers its back. Its pattern was then repeated in a wider cell. Its cell has 84 Ti, 63 N, 42 O and 7 H, and one adsorbate on one side, which is 0.62 per nm².", "search": "The learned potential PET-MAD with D3 and another learned potential proposed poses from 240 starts and 48 further moves. DFT took a few steps in 17 trials, and went on to relax 8. The search was for the whole molecule, and didn't look for its reactions, whose products may lie much lower. Starts were put in contact, so a barrier may lie between the gas and a structure here.", "known_errors": "This sort of face wasn't checked against measurements. On others r²SCAN+rVV10 mostly bound small adsorbates too strongly, with mean errors of 23% for atoms, radicals and CO on bare metals, 31% for other molecules there and 41% on bare conducting compounds. Against the RPA on its own structures, on Cu, Ru, Mo and TiN, r²SCAN+rVV10 bound molecules more strongly by 0.42 eV on average (44%, in 38 cases), and atoms and radicals by 0.45 eV (12%, in 17). rev-vdW-DF2 did so by 21% and 13%. In 70 random cases, two searches that were at least as thorough as this one differed by over 0.05 eV in five (by up to 1.2 eV, or about 50%), and in a sixth only one of them found a minimum with the molecule whole. So a lower structure is missed in a few per cent or more. In 25 cases, 1.3 to 2 times the area moved the energy by 0.02 eV on average (1%), and 0.19 at most. On ten metallic faces two more held layers moved CO's and O's energies by 0.06 eV on average (2%), and by 0.13 at most.", "notes": ["The full, ordered layer is an idealised ending."], "adsorption_energy_eV": {"r²SCAN+rVV10": -1.15, "rev-vdW-DF2": -0.95, "vdW-DF2": -0.92}, "agreement": "The 3 functionals agree on the sign. They span 0.23 eV, or 20% of r²SCAN+rVV10's value.", "lower_product_from_another_start": {"about": "So in r²SCAN+rVV10 the whole adsorbate is at best metastable. The barrier to this wasn't calculated and may be high, and other products may lie lower.", "binding": "It has become C12H35HfN4 (with H3 from the slab, bonded to the surface's O). Within the slab 3 O–H bonds opened.", "energy_from_the_same_zero_eV": {"r²SCAN+rVV10": -3.04, "rev-vdW-DF2": -2.71, "vdW-DF2": -2.46}}, "log10_of_the_desorption_rate_per_s": {"about": "Only an estimate, which takes the binding energy for the barrier. Its prefactor of 1e16 per second is assumed, and could be off by two or three powers of ten. Each 0.1 eV of error in the energy is about another, and r²SCAN+rVV10 mostly binds too strongly, so the true rate is probably higher, and may lie outside the range. A reaction may come first.", "150 °C": {"r²SCAN+rVV10": 2, "range_over_the_functionals": [2, 5]}, "300 °C": {"r²SCAN+rVV10": 6, "range_over_the_functionals": [6, 8]}}, "in_r²SCAN+rVV10": {"geometry": {"about": "A bond here is a distance within 0.4 Å of the sum of two covalent radii, or 0.3 Å with H.", "binding": "No atom of it is within bonding distance of the surface. It accepts 1 hydrogen bond.", "hydrogen_bonds_ang": [{"surface O–H···N": 1.7}], "height_of_its_lowest_C_over_the_outermost_O_ang": 2.74, "its_most_changed_bonds_free_and_adsorbed_ang": {"Hf–N": [[2.038, 2.11], [2.047, 2.029], [2.032, 2.029], [2.05, 2.049]], "C–N": [[1.451, 1.483], [1.45, 1.467], [1.448, 1.46], [1.451, 1.454]], "C–H": [[1.095, 1.106], [1.103, 1.094], [1.102, 1.094], [1.1, 1.093]]}, "largest_move_in_the_slab_but_for_H_ang": {"O": 0.03}, "shortest_distance_to_its_periodic_images_ang": 5.53}, "parts_of_the_energy_eV": {"straining_the_slab": 0.13, "straining_the_adsorbate": 0.38, "between_its_periodic_images_without_the_slab": -0.01, "joining_the_two_in_those_shapes": -1.65}, "rVV10's_term_within_the_whole_eV": -0.87, "bader_charges_e": {"net_on_the_adsorbate's_atoms": 0.1, "at_its_closest_bonds_before_and_after": {"surface H (which had bonds to 1 O)": [0.61, 0.62], "adsorbate N (which had bonds to 2 C and 1 Hf)": [-1.27, -1.25]}}, "dipole_of_the_free_adsorbate_debye": 0.35, "work_function_clean_and_covered_eV": [3.53, 3.26], "d_band_centre_of_the_clean_site_from_the_fermi_level_eV": {"Ti": 0.75}, "other_relaxed_structures": [{"binding": "No atom of it is within bonding distance of the surface, and it has no ordinary hydrogen bond.", "energy_from_the_same_zero_eV": -1.04}], "structure": {"about": "In Å, from the slab's nearest atom, with z along the outward normal.", "cell_ang": [[13.688, 0.0, 0.0], [-6.844, 11.855, 0.0], [0.0, 0.0, 34.0]], "adsorbate": ["Hf 1.32 0.10 3.09", "C -1.71 -2.06 2.42", "C -0.51 -1.57 1.64", "N -0.23 -0.11 1.68", "C -1.43 0.73 1.69", "H -1.65 -1.79 3.47", "H -2.64 -1.64 2.01", "H -1.78 -3.14 2.34", "H -0.60 -1.91 0.60", "H 0.39 -2.09 2.02", "H -1.13 1.78 1.57", "H -2.10 0.50 0.85", "H -2.01 0.64 2.62", "C 5.21 0.59 2.19", "C 4.34 -0.23 3.14", "N 3.10 -0.71 2.54", "C 3.34 -1.83 1.65", "H 4.69 1.52 1.92", "H 5.44 0.04 1.28", "H 6.15 0.87 2.66", "H 4.92 -1.08 3.51", "H 4.10 0.39 4.01", "H 4.09 -1.58 0.89", "H 2.42 -2.10 1.11", "H 3.69 -2.71 2.21", "C 1.97 2.81 1.61", "C 2.13 3.07 3.10", "N 1.69 1.94 3.89", "C 1.83 2.23 5.31", "H 0.92 2.77 1.31", "H 2.43 1.86 1.31", "H 2.47 3.57 1.01", "H 3.19 3.30 3.32", "H 1.57 3.98 3.38", "H 1.58 1.36 5.91", "H 1.17 3.06 5.62", "H 2.86 2.53 5.56", "C 2.11 -2.92 4.83", "C 0.98 -2.13 5.44", "N 0.66 -0.91 4.72", "C -0.47 -0.23 5.32", "H 2.30 -3.82 5.41", "H 3.03 -2.33 4.79", "H 1.87 -3.22 3.81", "H 1.22 -1.88 6.49", "H 0.08 -2.76 5.49", "H -0.27 0.07 6.36", "H -1.37 -0.86 5.34", "H -0.73 0.68 4.77"], "nearest_atoms_of_the_slab": ["H 0.00 0.00 0.00", "H 4.81 1.59 -0.09", "H 3.84 -3.48 -0.09", "O -3.03 0.51 -1.16", "O -2.05 -2.32 -1.16", "H 0.88 5.02 -0.09", "O 0.89 -2.88 -1.16", "O -0.08 -0.04 -1.03", "O 1.86 2.20 -1.19", "O 2.84 -0.61 -1.17", "O 5.77 -1.19 -1.15", "O 3.81 4.46 -1.16", "O 3.82 -3.46 -1.06", "O 4.79 1.63 -1.05", "O -1.07 2.76 -1.16", "O 0.88 5.02 -1.05", "Ti 4.15 -1.67 -2.19", "Ti -0.73 -3.37 -2.19", "H -4.99 -1.76 -0.08", "H -1.07 -5.15 -0.08", "Ti 2.24 3.84 -2.20", "Ti -1.78 -0.64 -2.17", "Ti 1.25 -1.22 -2.17", "O 7.73 1.07 -1.16", "Ti -2.64 2.15 -2.19", "H -4.01 3.33 -0.08", "Ti 6.15 0.46 -2.19", "Ti 3.09 1.05 -2.19"]}}, "as_the_other_functionals_relaxed_it": {"rev-vdW-DF2": {"lattice_longer_by_percent": 0.1, "distance_from_its_H_to_Ti_ang": 3.13}, "vdW-DF2": {"lattice_longer_by_percent": 2.5, "distance_from_its_H_to_Ti_ang": 3.2}}, "orbital_levels_from_the_vacuum_eV": {"about": "An empty level within 1.2 eV of the vacuum is left out.", "r²SCAN+rVV10": {"free_adsorbate": {"highest_filled": -4.68}}}, "runs_below": "They are those on the slab with its adsorbate, and any that ran out of memory. The references' had like inputs, and are left out with their warnings. The first steps were stopped after six on purpose, which the DFT code can call a failure.", "run_times": ["run in the DFT code that needed more memory, 2 runs: 260 to 491 s each on 8 vCPUs (AMD EPYC).", "relaxations with a learned potential, and not DFT (245 atoms): 87 s on one shared H100.", "search for poses with the learned potential PET-MAD-S 1.6.0 and D3 (245 atoms): 5,468 s on 16 vCPUs (AMD EPYC).", "r²SCAN+rVV10 first steps from several poses in the DFT code, 5 runs (245 atoms): 549 to 2,012 s each on 16 vCPUs (AMD EPYC).", "r²SCAN+rVV10 relaxation, 8 runs (245 atoms): 1,388 to 2,373 s each on 16 vCPUs (AMD EPYC, Intel Xeon).", "r²SCAN+rVV10 single point, 4 runs (245 atoms): 650 to 946 s each on 32 vCPUs (AMD EPYC).", "rev-vdW-DF2 relaxation, 2 runs (245 atoms): 862 to 1,391 s each on 16 vCPUs (AMD EPYC, Intel Xeon).", "rev-vdW-DF2 single point, 2 runs (245 atoms): 163 to 174 s each on 32 vCPUs (AMD EPYC).", "vdW-DF2 relaxation, 2 runs (245 atoms): 1,407 to 2,014 s each on 16 vCPUs (AMD EPYC).", "vdW-DF2 single point, 2 runs (245 atoms): 202 to 217 s each on 32 vCPUs (AMD EPYC)."]}